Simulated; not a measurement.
{"formula": "ScPSe2S2", "space_group": "P-1", "property": "Seebeck coefficient against doping and temperature", "of": {"carriers": "electrons"}, "method": {"name": "Boltzmann equation at a constant relaxation time, on HSE06's bands with spin–orbit coupling, as our own script fitted them to its levels and r²SCAN's", "program": "The DFT code and BoltzTraP2 26.3.1", "known_error": "In our only tests with gaps over 1 eV in r²SCAN, on three oxides and TiCoSb, whose gaps reach 2.2 eV, it fell short of all 14 measured coefficients, typically by a third."}, "notes": ["BoltzTraP2 interpolated the bands from 263 k-points that symmetry leaves distinct, and misses further points near the edges by about 1 meV.", "Each mass is that of one parabolic band with as many electrons and the same conductivity or Seebeck coefficient.", "The values without an axis are for grains of all orientations side by side. In so low a symmetry the axes are the conductivity's principal ones, which are found anew at each doping and temperature.", "While one sign of carrier conducts, the coefficient depends on how the relaxation time changes with energy, and not on its length. The second set of values has scattering in proportion to the density of states, which in doped crystals missed measurements by more, nearly always falling short, and sometimes had the wrong sign.", "The highest power factor is sought among the dopings of 10¹⁷ to 10²¹ per cm³ that give the coefficient the carriers' own sign, and leave the Fermi level within 0.5 eV of the gap.", "Doping only moves the Fermi level in the static crystal's bands, which is crude at 10²¹ per cm³. Phonon drag and polarons are left out, and whether the crystal can be so doped or so heated isn't calculated.", "The remaining notes are on the crystal's structure and ground state.", "The gap in r²SCAN+rVV10 is typically 20 to 30% too narrow, by our tests."], "structure": {"cell": {"a": 6.437, "b": 6.606, "c": 6.938, "alpha": 84.02, "beta": 88.75, "gamma": 78.58}, "sites": [["Sc", "2i", 0.2077, 0.1918, 0.0655], ["P", "2i", 0.3136, 0.7714, 0.8152], ["Se", "2i", 0.0689, 0.0559, 0.7385], ["Se", "2i", 0.4102, 0.2715, 0.3719], ["S", "2i", 0.1261, 0.5531, 0.8098], ["S", "2i", 0.4148, 0.7874, 0.0916]], "relaxed_in": "r²SCAN+rVV10", "starting_structure": "a calculated one from the Open Quantum Materials Database"}, "values": {"net_doping_per_cm3": [1e+18, 1e+19, 1e+20, 1e+21], "seebeck_coefficient_microvolt_per_K": {"300 K": [-538, -341, -154, -31], "600 K": [-616, -418, -224, -62], "900 K": [-660, -462, -266, -89]}, "seebeck_coefficient_with_scattering_by_density_of_states_microvolt_per_K": {"300 K": [-498, -302, -118, -14], "600 K": [-575, -377, -184, -31], "900 K": [-619, -421, -225, -50]}, "seebeck_coefficient_by_axis_microvolt_per_K": {"best conducting": {"300 K": [-536, -338, -152, -34], "600 K": [-616, -418, -224, -68], "900 K": [-663, -465, -269, -95]}, "second": {"300 K": [-540, -343, -156, -27], "600 K": [-618, -420, -226, -54], "900 K": [-659, -460, -263, -79]}, "third": {"300 K": [-550, -352, -155, -12], "600 K": [-606, -407, -208, -44], "900 K": [-643, -445, -247, -82]}}, "conductivity_over_relaxation_time_1e18_per_ohm_m_s": {"300 K": [0.029, 0.29, 2.9, 20], "600 K": [0.026, 0.26, 2.6, 19], "900 K": [0.023, 0.23, 2.3, 17]}, "conductivity_over_relaxation_time_by_axis_1e18_per_ohm_m_s": {"best conducting": {"300 K": [0.051, 0.5, 4.9, 35], "600 K": [0.045, 0.45, 4.3, 34], "900 K": [0.04, 0.39, 3.8, 31]}, "second": {"300 K": [0.033, 0.33, 3.3, 23], "600 K": [0.031, 0.3, 3.0, 22], "900 K": [0.027, 0.27, 2.6, 19]}, "third": {"300 K": [0.0045, 0.045, 0.46, 2.1], "600 K": [0.004, 0.04, 0.38, 2.0], "900 K": [0.0033, 0.033, 0.31, 1.9]}}, "fermi_level_above_the_conduction_band_bottom_eV": {"300 K": [-0.1, -0.04, 0.04, 0.23], "600 K": [-0.26, -0.14, 0.0, 0.22], "900 K": [-0.43, -0.25, -0.06, 0.21]}, "conductivity_mass_in_electron_masses": {"300 K": [0.96, 0.96, 0.98, 1.4], "600 K": [1.1, 1.1, 1.1, 1.5], "900 K": [1.2, 1.2, 1.2, 1.6]}, "seebeck_mass_in_electron_masses": {"300 K": [1.4, 1.4, 1.4, 1.0], "600 K": [1.3, 1.3, 1.3, 1.1], "900 K": [1.2, 1.2, 1.2, 1.0]}, "highest_power_factor_over_relaxation_time_1e10_W_per_m_K2_s": {"300 K": 6.7, "600 K": 14, "900 K": 20}, "doping_at_that_power_factor_per_cm3": {"300 K": 1e+20, "600 K": 2e+20, "900 K": 3e+20}, "seebeck_coefficient_at_that_power_factor_microvolt_per_K": {"300 K": -154, "600 K": -166, "900 K": -172}, "gap_of_these_bands_eV": 2.22}, "ground_state": {"method": "r²SCAN+rVV10", "program": "dft", "energy_above_hull_meV_per_atom": 5, "magnetic_order": "none"}, "notes_on_the_results": {"notes": ["The bands are r²SCAN's, corrected by a fit to HSE06's own levels at 40 k-points. Near the edges the fit misses a point that is left out of it by about 3 meV, on average.", "The bands have a gap of 2.22 eV, against a gap of 1.62 eV in r²SCAN with spin–orbit coupling.", "Within 0.3 eV of their bottom, the conduction bands have minima at Γ (one valley)."]}, "run_times": {"this_property": ["r²SCAN single point (12 atoms, 36 k-points): 7 s on 4 vCPUs (AMD EPYC).", "r²SCAN single point (12 atoms, 144 k-points): 8 s on 16 vCPUs (AMD EPYC).", "r²SCAN single point with band energies (12 atoms, 36 k-points, bands at 146 k-points): 8 s on 16 vCPUs (AMD EPYC).", "r²SCAN single point with band energies (12 atoms, 36 k-points, bands at 29 k-points): 14 s on 4 vCPUs (AMD EPYC).", "r²SCAN+SOC single point with band energies, 6 runs (12 atoms, 36 k-points): from 13 s (bands at 10 k-points) to 63 s (bands at 79 k-points) on 16 vCPUs (Intel Xeon), summing to 3.6 min.", "Gaussian-process model of a hybrid's correction to the bands, 3 runs: 1 s each on 4 vCPUs (AMD EPYC), summing to 3 s.", "HSE06+SOC single point with band energies, 2 runs (12 atoms, 16 k-points, light settings): 65 s (bands at 12 k-points) and 3.1 min (bands at 18 k-points) on 16 vCPUs (Intel Xeon).", "BoltzTraP2, band interpolation and Boltzmann transport (12 atoms, 10 bands, 263 irreducible k-points): 3 s on 4 vCPUs (AMD EPYC).", "BoltzTraP2, band interpolation and search for valleys (12 atoms, 10 bands, 263 irreducible k-points): 2 s on 4 vCPUs (AMD EPYC).", "Together these used 2.2 vCPU-hours."]}}